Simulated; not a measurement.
{"formula": "Na3Y2US6", "space_group": "C2/m", "property": "magnetic ground state among collinear orders", "method": {"name": "r²SCAN", "program": "dft", "known_error": "On compounds of Ce, Yb and the actinides in our tests, it told rightly whether a magnet has a net moment or is an antiferromagnet in 29 of 41, and gave moments to 30 of 43 that have no magnetic order. Its competing phases and elements may have used any of our builds. Put on one zero, their energies agreed within 0.13 meV per atom in nine of ten, but about one magnetic run in fifty ended in another state."}, "notes": ["The moments are spins alone, and a site's is that within a sphere whose radius is about 0.4 of its atom's shortest bond.", "The values with spin–orbit coupling rest on a further run, with no atom moved and the spins started along c. All the others leave it out. A small change in an actinide's spin doesn't show that the coupling matters little.", "A partly filled 5f shell has several states in r²SCAN, and a calculation can end in one that is up to 0.1 eV per atom above the lowest, with another gap and another ranking of the magnetic orders.", "The moments on uranium are the spins alone, without the orbital moment, which opposes the spin and is usually as large or larger. The real moments on uranium, and their order, may be quite different, or they may vanish.", "r²SCAN puts the filled 5f levels of uranium too high and the empty ones too low, so the real gap may be much wider than r²SCAN's.", "With spin–orbit coupling a gap in r²SCAN is usually too narrow, so it needn't be nearer the real one than the gap without."], "caution": "Some of these results are doubtful; see the notes after them.", "values": {"magnetic_order": "antiferromagnetic", "kind_of_order_is_decided_in_this_method": true, "net_moment_μB_per_formula_unit": 0.0, "site_moments_μB": {"U": [2.56, -2.56]}, "with_spin_orbit": {"sizes_of_spin_moments_μB": {"U": 2.42}}, "without_it_on_the_same_k_points": {"sizes_of_spin_moments_μB": {"U": 2.56}}, "list_of_orders": [{"order": "the ground state's order (spins opposed in 2/3 of the U–U pairs at 6.96 Å and none at 7.03 Å)", "energy_meV_per_magnetic_atom": -2.8}, {"order": "spins opposed in 2/3 of the U–U pairs at 6.96 Å and all at 7.03 Å", "energy_meV_per_magnetic_atom": -2.7}, {"order": "spins opposed in none of the U–U pairs at 6.96 Å and all at 7.03 Å", "energy_meV_per_magnetic_atom": -0.2}, {"order": "parallel spins", "energy_meV_per_magnetic_atom": 0}]}, "structure": {"cell": {"a": 6.962, "b": 12.059, "c": 7.028, "beta": 109.28}, "sites": [["Na", "2a", 0, 0, 0], ["Na", "4g", 0, 0.3329, 0], ["Y", "4h", 0, 0.1667, 0.5], ["U", "2d", 0, 0.5, 0.5], ["S", "4i", 0.2368, 0, 0.7312], ["S", "8j", 0.2469, 0.3299, 0.7302]], "relaxed_in": "r²SCAN", "starting_structure": "a calculated one from the Alexandria database"}, "ground_state": {"method": "r²SCAN", "program": "dft", "energy_above_hull_meV_per_atom": 8}, "notes_on_the_results": {"notes": ["By their coarse meshes of k-points, the list's energies can be several meV off.", "Spins are opposed in 2/3 of the U–U pairs at 6.96 Å and in none at 7.03 Å. The spins form alternating (110) layers, 5.8 Å apart. With its spins parallel, the net moment is 3.00 μB per formula unit, which counts the spin outside the spheres too.", "This is the lowest state found from seven collinear starts. The list's distances and energies, per U, are from rougher runs with fewer k-points, on the structure relaxed from parallel spins. With the full k-points, and relaxed only where that promised a gain, this state lies 1.3 meV per U below parallel spins. Relaxing this order promised next to no gain, so its structure is the one to which the parallel start relaxed. The list leaves out the state without moments, which lies at +1781."]}}